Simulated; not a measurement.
{"material": "Ni(111) on Ca-ended CaTiO₃(010) (orthorhombic perovskite structure)", "family": "metal films on oxides and halides", "design": {"metal": "Ni(111)", "substrate": "CaTiO3(010):Ca"}, "interface": "Ni(111) on Ca-ended CaTiO₃(010) (orthorhombic perovskite structure)", "metal_structure": "fcc", "model": "A clean film on a clean face, at 0 K. It is strained to a common cell with at least six of its atoms to a layer, and never to a smaller one or a multiple of that, even where the two lattices match, so it usually meets the face at many different sites. The work of adhesion is the work to part them, or twice the metal's surface energy if that is less. The contact angle follows from it by the Young–Dupré equation.", "method": "r²SCAN+rVV10 with PAW at 450 eV, in the DFT code. The learned potential PET-MAD searched for the face's reconstruction and the film's placing, and DFT relaxed the lowest that it found, with the ceramic's lower half held and the film's outer layers rigid. There is no dipole correction. Each material's crystal and surface energy, and an insulator's band edges, were calculated once beforehand, and aren't among this design's timed runs.", "check_against_measurements": {"summary": "The work of adhesion was compared with published wetting, mostly read at second hand (Harding 1970, Ogino 1973, Li 1992, Gladkikh 2015, and others). Nearly all is of liquid drops, whose works were divided by 0.78, the median ratio of the liquids' measured tensions to the calculated surface energies. On 46 pairs, changes were 0.73 J/m² off, against 0.84 for predicting none, but changes of substrate alone were no better than predicting none, and Fe, Co and Ni on silica came out about 1 J/m² too low. So the least change is supported only for a change of metal. A single contact angle, fitted to all pairs, does better, at 0.60. Pairs that reacted in the laboratory were left out, though some are allowed here, such as Ti on MgO. The angle was not scored, and the height and the barrier are unchecked. Three pairs that were found later, on Y₂O₃ and BaTiO₃, were missed by 0.4 to 0.6 J/m², and leave those figures nearly as they are. Only 16 of the listed crystals were compared, so the rest are unchecked, as are films of Sb, Bi and compounds.", "properties": {"work of adhesion": {"bar": "missed, with an error in a change of 0.73 J/m² where at most 0.45 was allowed, and 73% of signs right where 80% were needed", "least_change_taken_as_resolved": "0.8 J/m²"}}, "failed": {"a work of adhesion's change between two substrates": "an error in a change of 0.68 J/m², against a bar of 0.45 and 0.60 for predicting no change"}}, "known_limit": "The work to part is the strained film's, while the metal's surface energy is the unstrained one. The contact angle, the cap on the work of adhesion and any interface energy therefore mix the two, and may be biased where the strain changes the film's area by over 5%, as it does in this cell. The size of that bias wasn't calculated.", "warnings": ["This face's ending names its highest atoms, or an ionic crystal's highest cation, which needn't make up its whole outer plane.", "The pair was screened for reactions by a potential with no spin, which can miss this metal's.", "There is no Hubbard U, and no spin unless the metal is a magnet, so electrons that pass to the oxide's cations are poorly described."], "work_of_adhesion_J_per_m2": 1.19, "work_to_part_J_per_m2": 1.19, "work_to_part_before_sides_relax_J_per_m2": 1.64, "work_to_part_by_PET_MAD_J_per_m2": 0.91, "given_back_as_sides_relax_J_per_m2": {"film": 0.36, "ceramic": 0.09}, "contact_angle_degrees": 121, "metal_surface_energy_J_per_m2": 2.47, "ceramic_surface_energy_mean_of_both_faces_J_per_m2": 1.47, "first_layer_above_highest_ceramic_atom_angstrom": 2.18, "first_layer_to_nearest_ceramic_atom": {"Ni–Ca": {"least_angstrom": 2.65, "mean_angstrom": 2.94, "film_atoms": 21, "film_atoms_near_the_least": 13, "near_means_within_angstrom": 0.35}, "Ni–O": {"least_angstrom": 2.01, "mean_angstrom": 2.71, "film_atoms": 21, "film_atoms_near_the_least": 8, "near_means_within_angstrom": 0.35}, "Ni–Ti": {"least_angstrom": 3.86, "mean_angstrom": 4.38, "film_atoms": 21, "film_atoms_near_the_least": 8, "near_means_within_angstrom": 0.35}}, "in_the_top_angstrom_of_a_cell_of_the_bare_face": "2 O and 2 Ca", "area_angstrom2": 116.3, "film_principal_strains": [0.0675, -0.0028], "angle_as_laid_between_film_shortest_in_plane_bond_and_face_shortest_repeat_degrees": 11.5, "k_mesh": [3, 2, 1], "electron_barrier_with_HSE06_edges_eV": 1.0, "ceramic_HSE06_gap_on_its_mesh_eV": 3.94, "barrier_range_over_the_middle_atoms_eV": 0.51, "barrier_definition": "The bulk's HSE06 conduction edge, lined up on the electrostatic potential at the slab's middle atoms, less the slab's r²SCAN+rVV10 Fermi level. The range is the span of those atoms' line-ups. That span is between single sites of a thin, relaxed slab, and isn't the mean's error. In 173 test designs the innermost atoms alone moved the mean by at most about 0.25 eV.", "bulk_HSE06_and_r2SCAN_edges_seconds_on_16_CPUs": 83, "crystals": ["CaTiO₃ is indexed in Pnma, with a = 5.435 Å, b = 7.608 Å, c = 5.350 Å, as DFT relaxed it. It started from the Crystallography Open Database's entry 1567488, which PET-MAD relaxed first."], "structure_relaxed_by_PET_MAD": {"cell_angstrom": [[5.35, 5.435, 0.0], [-10.701, 10.869, 0.0], [0.0, 0.0, 32.728]], "elements": ["Ca", "Ca", "Ca", "Ca", "Ca", "Ca", "Ca", "Ca", "O", "O", "O", "O", "O", "O", "O", "O", "O", "O", "O", "O", "O", "O", "O", "O", "Ti", "Ti", "Ti", "Ti", "Ti", "Ti", "Ti", "Ti", "O", "O", "O", "O", "O", "O", "O", "O", "Ca", "Ca", "Ca", "Ca", "Ca", "Ca", "Ca", "Ca", "O", "O", "O", "O", "O", "O", "O", "O", "O", "O", "O", "O", "O", "O", "O", "O", "Ti", "Ti", "Ti", "Ti", "Ti", "Ti", "Ti", "Ti", "O", "O", "O", "O", "O", "O", "O", "O", "Ca", "Ca", "Ca", "Ca", "Ca", "Ca", "Ca", "Ca", "O", "O", "O", "O", "O", "O", "O", "O", "O", "O", "O", "O", "O", "O", "O", "O", "Ti", "Ti", "Ti", "Ti", "Ti", "Ti", "Ti", "Ti", "O", "O", "O", "O", "O", "O", "O", "O", "Ca", "Ca", "Ca", "Ca", "Ca", "Ca", "Ca", "Ca", "O", "O", "O", "O", "O", "O", "O", "O", "O", "O", "O", "O", "O", "O", "O", "O", "Ti", "Ti", "Ti", "Ti", "Ti", "Ti", "Ti", "Ti", "O", "O", "O", "O", "O", "O", "O", "O", "Ni", "Ni", "Ni", "Ni", "Ni", "Ni", "Ni", "Ni", "Ni", "Ni", "Ni", "Ni", "Ni", "Ni", "Ni", "Ni", "Ni", "Ni", "Ni", "Ni", "Ni", "Ni", "Ni", "Ni", "Ni", "Ni", "Ni", "Ni", "Ni", "Ni", "Ni", "Ni", "Ni", "Ni", "Ni", "Ni", "Ni", "Ni", "Ni", "Ni", "Ni", "Ni", "Ni", "Ni", "Ni", "Ni", "Ni", "Ni", "Ni", "Ni", "Ni", "Ni", "Ni", "Ni", "Ni", "Ni", "Ni", "Ni", "Ni", "Ni", "Ni", "Ni", "Ni", "Ni", "Ni", "Ni", "Ni", "Ni", "Ni", "Ni", "Ni", "Ni", "Ni", "Ni", "Ni", "Ni", "Ni", "Ni", "Ni", "Ni", "Ni", "Ni", "Ni", "Ni"], "positions_angstrom": [[-2.711, 5.288, 18.881], [-2.712, 10.607, 18.938], [-7.967, 10.73, 18.908], [2.734, 5.227, 18.963], [0.007, 7.878, 18.921], [-5.331, 7.995, 18.88], [-5.379, 13.356, 18.946], [-0.099, 2.628, 18.942], [-2.467, 2.908, 19.152], [-2.314, 8.062, 19.144], [-7.591, 8.338, 19.149], [-7.833, 13.525, 19.18], [5.173, 5.651, 19.188], [-0.418, 5.411, 19.135], [-0.43, 11.093, 19.153], [-5.551, 10.818, 19.146], [1.527, 6.57, 17.524], [-3.839, 6.597, 17.413], [-3.779, 12.052, 17.505], [-9.124, 11.996, 17.345], [1.078, 9.325, 17.466], [-4.168, 9.302, 17.42], [-4.211, 14.751, 17.512], [1.127, 3.859, 17.453], [2.641, 8.148, 17.255], [-2.66, 8.103, 17.238], [-2.653, 13.587, 17.292], [-8.04, 13.558, 17.262], [-0.053, 10.867, 17.281], [-5.329, 10.846, 17.224], [-5.325, 16.306, 17.293], [-0.016, 5.398, 17.245], [-1.579, 4.285, 16.907], [-1.574, 9.733, 16.973], [-6.887, 9.764, 16.915], [3.804, 4.294, 17.075], [-1.143, 1.589, 17.003], [-1.101, 6.996, 16.914], [-6.473, 7.048, 16.896], [-6.439, 12.453, 17.01], [2.724, 5.631, 15.312], [-2.675, 5.637, 15.26], [-2.616, 11.112, 15.288], [-8.026, 11.072, 15.268], [-0.026, 2.92, 15.289], [-0.046, 8.378, 15.272], [-5.361, 8.369, 15.264], [-5.382, 13.79, 15.302], [2.262, 8.022, 15.308], [-3.031, 8.028, 15.282], [-3.072, 13.511, 15.295], [2.334, 2.649, 15.3], [-5.008, 5.332, 15.287], [-4.933, 10.79, 15.297], [-10.369, 10.746, 15.306], [0.402, 5.312, 15.296], [-1.119, 1.574, 13.7], [-1.107, 7.001, 13.679], [-6.471, 7.014, 13.686], [-6.458, 12.446, 13.69], [-1.562, 4.28, 13.699], [-1.571, 9.727, 13.679], [-6.902, 9.732, 13.692], [3.778, 4.3, 13.673], [-5.35, 5.447, 13.41], [-5.345, 10.887, 13.402], [-0.009, -0.001, 13.41], [0.004, 5.442, 13.412], [-2.681, 2.716, 13.409], [-2.674, 8.164, 13.401], [-8.03, 8.166, 13.42], [2.67, 2.726, 13.401], [1.114, 9.278, 13.106], [-4.24, 9.277, 13.102], [-4.239, 14.725, 13.099], [1.11, 3.834, 13.095], [1.564, 6.556, 13.096], [-3.791, 6.559, 13.099], [-3.788, 12.004, 13.094], [-9.137, 11.995, 13.125], [-2.721, 5.206, 11.477], [-2.721, 10.641, 11.477], [-8.072, 10.641, 11.477], [2.629, 5.206, 11.477], [0.046, 7.923, 11.477], [-5.304, 7.923, 11.477], [-5.304, 13.358, 11.477], [0.046, 2.489, 11.477], [-2.262, 2.82, 11.477], [-2.262, 8.255, 11.477], [-7.612, 8.255, 11.477], [-7.612, 13.689, 11.477], [4.937, 5.537, 11.477], [-0.414, 5.537, 11.477], [-0.414, 10.972, 11.477], [-5.764, 10.972, 11.477], [1.546, 6.61, 9.913], [-3.805, 6.61, 9.913], [-3.805, 12.044, 9.913], [-9.155, 12.044, 9.913], [1.13, 9.327, 9.913], [-4.22, 9.327, 9.913], [-4.22, 14.761, 9.913], [1.13, 3.892, 9.913], [2.69, 8.082, 9.607], [-2.66, 8.082, 9.607], [-2.66, 13.517, 9.607], [-8.01, 13.517, 9.607], [-0.014, 10.8, 9.607], [-5.365, 10.8, 9.607], [-5.365, 16.234, 9.607], [-0.014, 5.365, 9.607], [-1.549, 4.309, 9.255], [-1.549, 9.744, 9.255], [-6.899, 9.744, 9.255], [3.802, 4.309, 9.255], [-1.126, 1.592, 9.255], [-1.126, 7.027, 9.255], [-6.476, 7.027, 9.255], [-6.476, 12.461, 9.255], [2.77, 5.608, 7.539], [-2.58, 5.608, 7.539], [-2.58, 11.042, 7.539], [-7.931, 11.042, 7.539], [-0.094, 2.89, 7.539], [-0.094, 8.325, 7.539], [-5.445, 8.325, 7.539], [-5.445, 13.76, 7.539], [2.238, 8.073, 7.677], [-3.112, 8.073, 7.677], [-3.112, 13.508, 7.677], [2.238, 2.638, 7.677], [-4.913, 5.356, 7.677], [-4.913, 10.79, 7.677], [-10.263, 10.79, 7.677], [0.438, 5.356, 7.677], [-1.208, 1.426, 6.039], [-1.208, 6.86, 6.039], [-6.558, 6.86, 6.039], [-6.558, 12.295, 6.039], [-1.466, 4.143, 6.039], [-1.466, 9.578, 6.039], [-6.817, 9.578, 6.039], [3.884, 4.143, 6.039], [-5.249, 5.515, 5.876], [-5.249, 10.95, 5.876], [-10.6, 10.95, 5.876], [0.102, 5.515, 5.876], [2.575, 8.232, 5.876], [-2.776, 8.232, 5.876], [-2.776, 13.667, 5.876], [2.575, 2.798, 5.876], [1.167, 9.316, 5.5], [-4.183, 9.316, 5.5], [-4.183, 14.751, 5.5], [1.167, 3.882, 5.5], [1.509, 6.599, 5.5], [-3.841, 6.599, 5.5], [-3.841, 12.033, 5.5], [-9.192, 12.033, 5.5], [2.639, 15.274, 21.522], [-0.754, 11.516, 21.108], [-3.479, 12.141, 21.431], [0.895, 13.469, 21.472], [-1.823, 13.908, 21.093], [-4.216, 14.476, 21.444], [-6.673, 14.995, 21.462], [0.072, 15.834, 21.035], [-2.471, 16.304, 21.543], [-5.014, 16.778, 21.076], [-7.434, 17.322, 21.482], [-9.839, 17.856, 21.454], [-0.612, 18.085, 21.528], [-3.002, 18.669, 21.049], [-5.676, 19.185, 21.546], [-8.115, 19.608, 21.077], [-0.029, 9.252, 21.454], [-3.847, 20.921, 21.47], [-6.174, 21.58, 21.077], [1.684, 11.121, 21.461], [3.305, 13.043, 21.074], [3.89, 14.342, 23.3], [0.294, 10.758, 23.311], [-2.19, 11.27, 23.28], [2.155, 12.563, 23.286], [-0.525, 13.033, 23.22], [-2.966, 13.603, 23.285], [-5.533, 14.077, 23.362], [1.267, 14.88, 23.324], [-1.161, 15.351, 23.215], [-3.823, 15.902, 23.329], [-6.241, 16.455, 23.303], [-8.825, 16.927, 23.364], [0.573, 17.158, 23.318], [-2.006, 17.718, 23.343], [-4.418, 18.215, 23.189], [-7.089, 18.773, 23.334], [-9.525, 19.32, 23.281], [-2.726, 20.021, 23.31], [-5.297, 20.625, 23.326], [-7.74, 21.088, 23.192], [-6.078, 22.938, 23.184], [-0.303, 8.023, 25.227], [1.481, 9.835, 25.227], [-1.067, 10.352, 25.227], [3.264, 11.646, 25.227], [0.716, 12.164, 25.227], [-1.831, 12.682, 25.227], [-4.379, 13.199, 25.227], [2.5, 13.975, 25.227], [-0.048, 14.493, 25.227], [-2.596, 15.011, 25.227], [-5.144, 15.528, 25.227], [-7.691, 16.046, 25.227], [1.736, 16.305, 25.227], [-0.812, 16.822, 25.227], [-3.36, 17.34, 25.227], [-5.908, 17.857, 25.227], [-8.456, 18.375, 25.227], [-1.576, 19.151, 25.227], [-4.124, 19.669, 25.227], [-6.672, 20.186, 25.227], [-4.889, 21.998, 25.227], [2.84, 15.356, 27.228], [-0.727, 11.733, 27.228], [-3.275, 12.25, 27.228], [1.056, 13.544, 27.228], [-1.492, 14.062, 27.228], [-4.039, 14.579, 27.228], [-6.587, 15.097, 27.228], [0.292, 15.873, 27.228], [-2.256, 16.391, 27.228], [-4.804, 16.908, 27.228], [-7.352, 17.426, 27.228], [-9.9, 17.944, 27.228], [-0.472, 18.202, 27.228], [-3.02, 18.72, 27.228], [-5.568, 19.238, 27.228], [-8.116, 19.755, 27.228], [0.037, 9.403, 27.228], [-3.785, 21.049, 27.228], [-6.332, 21.567, 27.228], [1.821, 11.215, 27.228], [3.604, 13.026, 27.228]]}, "structure_relaxed_by_DFT": {"cell_angstrom": [[5.35, 5.435, 0.0], [-10.701, 10.869, 0.0], [0.0, 0.0, 32.728]], "elements": ["Ca", "Ca", "Ca", "Ca", "Ca", "Ca", "Ca", "Ca", "O", "O", "O", "O", "O", "O", "O", "O", "O", "O", "O", "O", "O", "O", "O", "O", "Ti", "Ti", "Ti", "Ti", "Ti", "Ti", "Ti", "Ti", "O", "O", "O", "O", "O", "O", "O", "O", "Ca", "Ca", "Ca", "Ca", "Ca", "Ca", "Ca", "Ca", "O", "O", "O", "O", "O", "O", "O", "O", "O", "O", "O", "O", "O", "O", "O", "O", "Ti", "Ti", "Ti", "Ti", "Ti", "Ti", "Ti", "Ti", "O", "O", "O", "O", "O", "O", "O", "O", "Ca", "Ca", "Ca", "Ca", "Ca", "Ca", "Ca", "Ca", "O", "O", "O", "O", "O", "O", "O", "O", "O", "O", "O", "O", "O", "O", "O", "O", "Ti", "Ti", "Ti", "Ti", "Ti", "Ti", "Ti", "Ti", "O", "O", "O", "O", "O", "O", "O", "O", "Ca", "Ca", "Ca", "Ca", "Ca", "Ca", "Ca", "Ca", "O", "O", "O", "O", "O", "O", "O", "O", "O", "O", "O", "O", "O", "O", "O", "O", "Ti", "Ti", "Ti", "Ti", "Ti", "Ti", "Ti", "Ti", "O", "O", "O", "O", "O", "O", "O", "O", "Ni", "Ni", "Ni", "Ni", "Ni", "Ni", "Ni", "Ni", "Ni", "Ni", "Ni", "Ni", "Ni", "Ni", "Ni", "Ni", "Ni", "Ni", "Ni", "Ni", "Ni", "Ni", "Ni", "Ni", "Ni", "Ni", "Ni", "Ni", "Ni", "Ni", "Ni", "Ni", "Ni", "Ni", "Ni", "Ni", "Ni", "Ni", "Ni", "Ni", "Ni", "Ni", "Ni", "Ni", "Ni", "Ni", "Ni", "Ni", "Ni", "Ni", "Ni", "Ni", "Ni", "Ni", "Ni", "Ni", "Ni", "Ni", "Ni", "Ni", "Ni", "Ni", "Ni", "Ni", "Ni", "Ni", "Ni", "Ni", "Ni", "Ni", "Ni", "Ni", "Ni", "Ni", "Ni", "Ni", "Ni", "Ni", "Ni", "Ni", "Ni", "Ni", "Ni", "Ni"], "positions_angstrom": [[-2.693, 5.279, 18.838], [-2.7, 10.579, 18.903], [-7.934, 10.712, 18.875], [2.725, 5.194, 18.912], [0.028, 7.863, 18.886], [-5.323, 7.972, 18.848], [-5.374, 13.326, 18.904], [-0.121, 2.62, 18.89], [-2.459, 2.927, 19.132], [-2.273, 8.076, 19.106], [-7.562, 8.357, 19.116], [-7.774, 13.572, 19.148], [5.104, 5.66, 19.157], [-0.424, 5.424, 19.104], [-0.445, 11.087, 19.12], [-5.562, 10.834, 19.11], [1.541, 6.567, 17.506], [-3.827, 6.592, 17.401], [-3.765, 12.046, 17.492], [-9.122, 12.0, 17.372], [1.074, 9.32, 17.442], [-4.172, 9.294, 17.408], [-4.217, 14.75, 17.512], [1.132, 3.859, 17.442], [2.646, 8.141, 17.219], [-2.648, 8.095, 17.208], [-2.645, 13.579, 17.264], [-8.034, 13.548, 17.224], [-0.049, 10.857, 17.249], [-5.323, 10.834, 17.189], [-5.325, 16.292, 17.268], [-0.011, 5.393, 17.21], [-1.576, 4.296, 16.883], [-1.578, 9.745, 16.932], [-6.888, 9.775, 16.879], [3.806, 4.302, 17.012], [-1.14, 1.604, 16.961], [-1.088, 7.007, 16.88], [-6.463, 7.06, 16.873], [-6.434, 12.458, 16.968], [2.728, 5.643, 15.287], [-2.676, 5.643, 15.237], [-2.61, 11.127, 15.264], [-8.02, 11.08, 15.246], [-0.026, 2.924, 15.262], [-0.048, 8.396, 15.247], [-5.357, 8.374, 15.243], [-5.383, 13.807, 15.278], [2.254, 8.037, 15.298], [-3.035, 8.03, 15.272], [-3.076, 13.523, 15.291], [2.319, 2.641, 15.291], [-5.002, 5.347, 15.278], [-4.915, 10.79, 15.284], [-10.348, 10.767, 15.301], [0.413, 5.313, 15.285], [-1.121, 1.58, 13.694], [-1.104, 7.008, 13.674], [-6.47, 7.023, 13.68], [-6.457, 12.452, 13.688], [-1.558, 4.287, 13.692], [-1.57, 9.734, 13.675], [-6.9, 9.74, 13.686], [3.785, 4.302, 13.677], [-5.35, 5.448, 13.391], [-5.346, 10.884, 13.385], [-0.007, -0.002, 13.394], [-0.001, 5.44, 13.396], [-2.679, 2.713, 13.39], [-2.671, 8.165, 13.386], [-8.027, 8.164, 13.404], [2.673, 2.726, 13.384], [1.114, 9.284, 13.098], [-4.238, 9.28, 13.09], [-4.239, 14.73, 13.091], [1.115, 3.84, 13.084], [1.566, 6.562, 13.086], [-3.79, 6.563, 13.089], [-3.786, 12.01, 13.084], [-9.138, 12.001, 13.108], [-2.721, 5.206, 11.477], [-2.721, 10.641, 11.477], [-8.072, 10.641, 11.477], [2.629, 5.206, 11.477], [0.046, 7.923, 11.477], [-5.304, 7.923, 11.477], [-5.304, 13.358, 11.477], [0.046, 2.489, 11.477], [-2.262, 2.82, 11.477], [-2.262, 8.255, 11.477], [-7.612, 8.255, 11.477], [-7.612, 13.689, 11.477], [4.937, 5.537, 11.477], [-0.414, 5.537, 11.477], [-0.414, 10.972, 11.477], [-5.764, 10.972, 11.477], [1.546, 6.61, 9.913], [-3.805, 6.61, 9.913], [-3.805, 12.044, 9.913], [-9.155, 12.044, 9.913], [1.13, 9.327, 9.913], [-4.22, 9.327, 9.913], [-4.22, 14.761, 9.913], [1.13, 3.892, 9.913], [2.69, 8.082, 9.607], [-2.66, 8.082, 9.607], [-2.66, 13.517, 9.607], [-8.01, 13.517, 9.607], [-0.014, 10.8, 9.607], [-5.365, 10.8, 9.607], [-5.365, 16.234, 9.607], [-0.014, 5.365, 9.607], [-1.549, 4.309, 9.255], [-1.549, 9.744, 9.255], [-6.899, 9.744, 9.255], [3.802, 4.309, 9.255], [-1.126, 1.592, 9.255], [-1.126, 7.027, 9.255], [-6.476, 7.027, 9.255], [-6.476, 12.461, 9.255], [2.77, 5.608, 7.539], [-2.58, 5.608, 7.539], [-2.58, 11.042, 7.539], [-7.931, 11.042, 7.539], [-0.094, 2.89, 7.539], [-0.094, 8.325, 7.539], [-5.445, 8.325, 7.539], [-5.445, 13.76, 7.539], [2.238, 8.073, 7.677], [-3.112, 8.073, 7.677], [-3.112, 13.508, 7.677], [2.238, 2.638, 7.677], [-4.913, 5.356, 7.677], [-4.913, 10.79, 7.677], [-10.263, 10.79, 7.677], [0.438, 5.356, 7.677], [-1.208, 1.426, 6.039], [-1.208, 6.86, 6.039], [-6.558, 6.86, 6.039], [-6.558, 12.295, 6.039], [-1.466, 4.143, 6.039], [-1.466, 9.578, 6.039], [-6.817, 9.578, 6.039], [3.884, 4.143, 6.039], [-5.249, 5.515, 5.876], [-5.249, 10.95, 5.876], [-10.6, 10.95, 5.876], [0.102, 5.515, 5.876], [2.575, 8.232, 5.876], [-2.776, 8.232, 5.876], [-2.776, 13.667, 5.876], [2.575, 2.798, 5.876], [1.167, 9.316, 5.5], [-4.183, 9.316, 5.5], [-4.183, 14.751, 5.5], [1.167, 3.882, 5.5], [1.509, 6.599, 5.5], [-3.841, 6.599, 5.5], [-3.841, 12.033, 5.5], [-9.192, 12.033, 5.5], [2.621, 15.282, 21.513], [-0.78, 11.563, 21.156], [-3.443, 12.161, 21.427], [0.92, 13.475, 21.463], [-1.769, 13.952, 21.127], [-4.204, 14.488, 21.458], [-6.654, 14.998, 21.45], [0.106, 15.836, 21.046], [-2.453, 16.323, 21.524], [-4.986, 16.794, 21.081], [-7.452, 17.327, 21.482], [-9.866, 17.861, 21.46], [-0.598, 18.099, 21.528], [-3.015, 18.678, 21.055], [-5.631, 19.168, 21.52], [-8.12, 19.627, 21.094], [-0.003, 9.283, 21.441], [-3.856, 20.952, 21.478], [-6.219, 21.554, 21.118], [1.702, 11.14, 21.44], [3.366, 13.041, 21.118], [3.902, 14.371, 23.311], [0.315, 10.75, 23.335], [-2.194, 11.274, 23.298], [2.147, 12.56, 23.311], [-0.502, 13.051, 23.251], [-2.961, 13.596, 23.315], [-5.538, 14.091, 23.38], [1.266, 14.88, 23.346], [-1.177, 15.381, 23.248], [-3.803, 15.911, 23.347], [-6.252, 16.457, 23.315], [-8.833, 16.941, 23.384], [0.587, 17.182, 23.339], [-2.006, 17.727, 23.359], [-4.437, 18.229, 23.242], [-7.072, 18.782, 23.342], [-9.549, 19.31, 23.291], [-2.724, 20.043, 23.326], [-5.303, 20.602, 23.346], [-7.764, 21.095, 23.209], [-6.074, 22.938, 23.232], [-0.31, 8.023, 25.269], [1.474, 9.835, 25.269], [-1.074, 10.352, 25.269], [3.257, 11.646, 25.269], [0.709, 12.164, 25.269], [-1.838, 12.682, 25.269], [-4.386, 13.199, 25.269], [2.493, 13.976, 25.269], [-0.055, 14.493, 25.269], [-2.603, 15.011, 25.269], [-5.151, 15.528, 25.269], [-7.698, 16.046, 25.269], [1.729, 16.305, 25.269], [-0.819, 16.822, 25.269], [-3.367, 17.34, 25.269], [-5.915, 17.857, 25.269], [-8.463, 18.375, 25.269], [-1.584, 19.151, 25.269], [-4.132, 19.669, 25.269], [-6.679, 20.187, 25.269], [-4.896, 21.998, 25.269], [2.833, 15.356, 27.27], [-0.734, 11.733, 27.27], [-3.282, 12.25, 27.27], [1.049, 13.544, 27.27], [-1.499, 14.062, 27.27], [-4.046, 14.579, 27.27], [-6.594, 15.097, 27.27], [0.285, 15.873, 27.27], [-2.263, 16.391, 27.27], [-4.811, 16.908, 27.27], [-7.359, 17.426, 27.27], [-9.907, 17.944, 27.27], [-0.48, 18.202, 27.27], [-3.027, 18.72, 27.27], [-5.575, 19.238, 27.27], [-8.123, 19.755, 27.27], [0.03, 9.404, 27.27], [-3.792, 21.049, 27.27], [-6.34, 21.567, 27.27], [1.814, 11.215, 27.27], [3.597, 13.027, 27.27]]}, "run_times": ["search of a film's placings with PET-MAD (244 atoms): 433 s on 16 vCPUs (AMD EPYC).", "r²SCAN+rVV10 relaxation of a slab (244 atoms): 1,816 s on 60 vCPUs (Intel Xeon).", "r²SCAN+rVV10 relaxation of a slab, 4 runs (84 to 160 atoms): 152 to 1,760 s each on 16 vCPUs (AMD EPYC).", "r²SCAN+rVV10 levels of a slab (244 atoms): 503 s on 60 vCPUs (Intel Xeon)."]}